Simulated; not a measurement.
{"series": "CH2C(CH)O*, on the clean faces of conductors", "what_changes": "the face", "about": "These values are gathered from the members' own records, and the series may have further members that aren't given here. A pair of members is compared in the methods that have both. The methods disagree on it if two put it in opposite orders, each by more than any stated margin, and it's otherwise too close to tell if one is within that margin. Signs are counted likewise. A percentage is null where the mean size is within the margin. Agreement between methods doesn't show that they're right.", "quantities": [{"quantity": "the energy of 3 CH4(g) + H2O(g) → CH2C(CH)O* + 5.5 H2(g), in eV", "methods_and_checks": ["Plane-wave PAW DFT. rev-vdW-DF2 made the structures and vibrations, from starts that learned potentials proposed, and r²SCAN+rVV10, optB88-vdW and RPBE are single points on those structures. optB88-vdW is close kin to rev-vdW-DF2, so their agreement shows little, and RPBE has no dispersion, so it binds large fragments too weakly. A star marks what is adsorbed. Each fragment is alone in its cell on a clean face, where a film that grows is crowded and rough. Energies are electronic, with no zero-point energy unless they say so. Against 9 binding energies of H, O and small molecules on Ru, Rh and Ir, derived from measurements, the mean absolute error was 0.33 eV (29% of the mean size) in rev-vdW-DF2, 0.49 (43%) in r²SCAN+rVV10, 0.33 (29%) in optB88-vdW and 0.29 (25%) in RPBE. In rev-vdW-DF2, all of them were too strong. RPBE's error is mostly that of NH₃ and two alkanes, which it binds too weakly or not at all. In rev-vdW-DF2, 7 differences between them of over 0.2 eV (0.61 on average) were 25% off, and 100% had the right sign. So rev-vdW-DF2 missed our pass mark (0.2 eV and 25%, with differences under 50% off and 85% right in sign). Trends between faces are barely tested. No measured case had a halogen, a precursor or a large ligand, or was on Mo or a compound."], "members": [{"member": "Cu(111)", "rev-vdW-DF2": 4.87, "r²SCAN+rVV10": 4.93, "optB88-vdW": 4.83, "RPBE": 6.36}, {"member": "Ir(111)", "rev-vdW-DF2": 3.21, "r²SCAN+rVV10": 3.51, "optB88-vdW": 3.2, "RPBE": 4.44}, {"member": "Ni(111)", "rev-vdW-DF2": 3.65, "r²SCAN+rVV10": 3.85, "optB88-vdW": 3.65, "RPBE": 5.24}, {"member": "NiSi₂(111)", "rev-vdW-DF2": 3.16, "r²SCAN+rVV10": 3.43, "optB88-vdW": 3.1, "RPBE": 4.45}, {"member": "Pt(111)", "rev-vdW-DF2": 3.43, "r²SCAN+rVV10": 3.67, "optB88-vdW": 3.4, "RPBE": 4.65}, {"member": "Rh(111)", "rev-vdW-DF2": 3.35, "r²SCAN+rVV10": 3.53, "optB88-vdW": 3.37, "RPBE": 4.84}, {"member": "Ru(0001)", "rev-vdW-DF2": 2.78, "r²SCAN+rVV10": 3.0, "optB88-vdW": 2.84, "RPBE": 4.3}, {"member": "Ru(10-11)", "rev-vdW-DF2": 2.32, "r²SCAN+rVV10": 2.55, "optB88-vdW": 2.34, "RPBE": 3.88}, {"member": "Ru(10-15)", "rev-vdW-DF2": 2.04, "r²SCAN+rVV10": 2.22, "optB88-vdW": 2.16, "RPBE": 3.59}, {"member": "RuAl(110)", "rev-vdW-DF2": 2.58, "r²SCAN+rVV10": 2.86, "optB88-vdW": 2.57, "RPBE": 3.97}, {"member": "η₂-CuAl(001)", "rev-vdW-DF2": 2.2, "r²SCAN+rVV10": 2.57, "optB88-vdW": 1.99, "RPBE": 3.44}], "agreement": {"margin": 0.05, "all methods but RPBE": {"on_each_member's_sign": {"agree": 11, "disagree": 0}, "on_each_pair's_order": {"agree": 50, "disagree": 1, "too_close_to_tell": 4}}, "all methods": {"on_each_member's_sign": {"agree": 11, "disagree": 0}, "on_each_pair's_order": {"agree": 50, "disagree": 2, "too_close_to_tell": 3}}, "r²SCAN+rVV10 against rev-vdW-DF2": {"on_each_member's_sign": {"agree": 11, "disagree": 0}, "on_each_pair's_order": {"agree": 52, "disagree": 0, "too_close_to_tell": 3}, "mean_difference": 0.23, "mean_absolute_difference_as_percent_of_the_mean_size": 7.5, "mean_absolute_difference_in_changes_between_members_as_percent_of_their_mean_size": 9.9}, "optB88-vdW against rev-vdW-DF2": {"on_each_member's_sign": {"agree": 11, "disagree": 0}, "on_each_pair's_order": {"agree": 52, "disagree": 1, "too_close_to_tell": 2}, "mean_difference": -0.0127, "mean_absolute_difference_as_percent_of_the_mean_size": 1.7, "mean_absolute_difference_in_changes_between_members_as_percent_of_their_mean_size": 9.6}, "RPBE against rev-vdW-DF2": {"on_each_member's_sign": {"agree": 11, "disagree": 0}, "on_each_pair's_order": {"agree": 52, "disagree": 2, "too_close_to_tell": 1}, "mean_difference": 1.42, "mean_absolute_difference_as_percent_of_the_mean_size": 46.4, "mean_absolute_difference_in_changes_between_members_as_percent_of_their_mean_size": 18.5}}}]}